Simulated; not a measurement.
{"formula": "GaMo4Te8", "space_group": "F-43m", "property": "relaxed structure and formation energy", "method": {"name": "r²SCAN+rVV10", "program": "dft", "known_error": "On compounds with a large volume per atom in our tests, it missed measured formation enthalpies by 0.06 eV per atom and volumes by 1.7% on average. Its competing phases and elements may have used any of our builds. Put on one zero, their energies agreed within 0.13 meV per atom in nine of ten, but about one magnetic run in fifty ended in another state."}, "notes": ["A learned potential took the relaxation's first steps, and DFT finished it. No distortion of lower symmetry was looked for, except any that an order of spins or orbitals brings, so the crystal may be unstable against one.", "The values with spin–orbit coupling rest on a further run, with no atom moved and the spins started along c. All the others leave it out.", "The hull is built from a list of measured and predicted phases of these elements, in the same method. Most of those were relaxed by a learned potential and then loosely by DFT, which in a few left the potential's cell as it was.", "In our tests the cohesive energies of 22 transition metals missed by 0.4 eV per atom on average, and a compound carries its elements' errors in proportion.", "A label such as Te1 counts that element's sites, in the structure's order.", "The formation energy is relative to α-Ga, bcc Mo and trigonal Te.", "Our list of phases has no other structure of this formula, so none was compared.", "r²SCAN+rVV10 can choose the wrong magnetic order, or give one to a crystal that really has none."], "caution": "Some of these results are doubtful; see the notes after them.", "structure": {"cell": {"a": 10.927}, "sites": [["Ga", "4a", 0, 0, 0], ["Mo", "16e", 0.4022, 0.4022, 0.4022], ["Te", "16e", 0.1378, 0.1378, 0.1378], ["Te", "16e", 0.6369, 0.6369, 0.6369]], "relaxed_in": "r²SCAN+rVV10", "before_relaxation": {"source": "a guess, made by putting other elements into another crystal's structure, and relaxing or resizing it with learned potentials", "space_group": "F-43m", "cell": {"a": 10.979}, "sites": [["Ga", "4a", 0, 0, 0], ["Mo", "16e", 0.4028, 0.4028, 0.4028], ["Te", "16e", 0.1377, 0.1377, 0.1377], ["Te", "16e", 0.637, 0.637, 0.637]]}}, "values": {"formation_energy_eV_per_atom": -0.305, "energy_above_hull_meV_per_atom": 14, "cohesive_energy_eV_per_atom": 3.93, "band_gap_eV": 0.24, "gap_is_direct": false, "least_direct_gap_eV": 0.27, "density_g_per_cm3": 7.51, "volume_Å3_per_atom": 25.09, "magnetic_order": "ferromagnetic", "kind_of_order_is_decided_in_this_method": false, "net_moment_μB_per_formula_unit": 1.0, "formation_energy_with_spin_orbit_eV_per_atom": -0.296, "band_gap_with_spin_orbit_eV": 0.2, "dimensions_of_bonding": 3, "is_polar": false, "nearest_neighbours_Å": {"Ga–Te": 2.61, "Mo–Te": 2.64}, "neighbours": {"Ga": "4 Te at 2.61 Å [GaTe₄ tetrahedron]", "Mo": "6 Te (3 at 2.64 and 3 at 2.95 Å) and 3 Mo at 3.02 Å [MoTe₆ octahedron, uneven bonds, angles 72 to 107°]", "Te1": "1 Ga at 2.61 Å and 3 Mo at 2.95 Å", "Te2": "3 Mo at 2.64 Å"}, "lowest_mixture_of_other_formulas": [{"formula": "MoTe2", "space_group": "P6_3/mmc", "share_of_atoms": 0.577, "formation_energy_eV_per_atom": -0.306, "structure_is_from": "the Materials Project"}, {"formula": "Mo3Te4", "space_group": "R-3", "share_of_atoms": 0.269, "formation_energy_eV_per_atom": -0.291, "structure_is_from": "the Materials Project"}, {"formula": "GaTe", "space_group": "C2/m", "share_of_atoms": 0.154, "formation_energy_eV_per_atom": -0.416, "structure_is_from": "the Materials Project"}], "energy_above_that_mixture_meV_per_atom": 14}, "notes_on_the_results": {"notes": ["Through its 4 Te, Ga shares corners with 12 Mo. Through its 6 Te, Mo shares edges with 6 Mo, and corners with 3 Ga.", "The relaxed crystal is itself among the listed phases, one built by analogy.", "The magnetic order is undecided, since no other order was obtained on this structure.", "A distortion to a lower symmetry strains the crystal by up to 0.9% and shifts atoms by up to 0.06 Å, which is averaged out in the structure that is given. Before that averaging, half of Mo has 6 Te at 2.64 to 2.98 Å and half has 6 Te (2 at 2.63, 1 at 2.64 and 3 at 2.94 Å).", "The band gap is indirect, from X to W. At their nearest, the two edges' k-points lie 0.29 Å⁻¹ apart. Both edges of the gap belong to the minority spin. The least direct gap within one spin lies at X.", "Spin–orbit coupling changes the gap by at most a third, and on average narrows the direct gaps by under a third of the least one, so the bands are taken not to be inverted by it.", "In r²SCAN+rVV10, a gap as narrow as this crystal's is often half the real one, or less."]}, "run_times": {"relaxation_and_ground_state": ["The learned potential PET-MAD, first guess at the structure, which DFT may not use (13 atoms): 13 s on 4 vCPUs (AMD EPYC).", "r²SCAN+rVV10 single point, 11 runs (13 atoms): from 19 s (3×3×3 k-mesh, spin-polarised) to 57 s (4×4×4 k-mesh, spin-polarised, light settings) on 4 vCPUs (Intel Xeon), summing to 5.9 min.", "r²SCAN+rVV10 single point, 9 runs (spin-polarised): from 10 s (13 atoms, 4×4×4 k-mesh, light settings) to 38 s (26 atoms, 216 k-points) on 16 vCPUs, summing to 2.6 min.", "r²SCAN+rVV10 relaxation, 7 runs (spin-polarised): from 13 s (13 atoms, 5×5×5 k-mesh, 5 steps) to 59 s (13 atoms, 5×5×5 k-mesh, 8 steps) on 16 vCPUs, summing to 4.1 min.", "r²SCAN+rVV10 single point with band energies, 3 runs (13 atoms, spin-polarised): from 13 s (48 k-points, bands at 13 k-points) to 60 s (432 k-points, bands at 94 k-points) on 16 vCPUs (AMD EPYC), summing to 2.0 min.", "r²SCAN+rVV10+SOC single point with band energies, 2 runs (13 atoms, 48 k-points): 50 s (bands at 13 k-points) and 66 s (with a search for the band edges over many further k-points) on 16 vCPUs (AMD EPYC).", "Together these used 3.2 vCPU-hours."]}}